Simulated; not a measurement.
{"formula": "W2Cr", "space_group": "I4/mmm", "property": "plasma frequency and Fermi velocity", "method": {"name": "r²SCAN", "program": "The DFT code and BoltzTraP2 26.3.1", "known_error": "In our tests on 28 metals, its plasma frequencies missed the measured ones by 13% in the median and were mostly too high, most of all in the magnets Fe and FeSn, at 1.7 and 2.6 times the measured."}, "notes": ["BoltzTraP2 interpolated the bands from 380 irreducible k-points. The sums over the Fermi surface are at 300 K, without spin–orbit coupling. The plasma frequency is Drude's, unscreened. All electrons are taken to have one mean free path λ, which isn't calculated. Correlations that make electrons heavier are left out.", "The remaining notes are on the crystal's structure and ground state.", "r²SCAN puts the magnetic metals Cr, Fe and Co too low in energy beside many of their compounds, so one that has been made can seem unstable, most of all where that element is among its competing phases."], "structure": {"cell": {"a": 3.072, "c": 9.199}, "sites": [["W", "4e", 0, 0, 0.3382], ["Cr", "2a", 0, 0, 0]], "relaxed_in": "r²SCAN", "starting_structure": "a calculated one from the Alexandria database"}, "values": {"plasma_frequency_eV": 6.52, "rms_fermi_velocity_1e5_m_per_s": 7.15, "resistivity_times_mean_free_path_1e-16_ohm_m2": 8.73, "lowest_plasma_frequency_eV": 6.43, "highest_plasma_frequency_eV": 6.7, "resistivity_times_mean_free_path_along_best_axis_1e-16_ohm_m2": 7.9, "resistivity_times_mean_free_path_along_worst_axis_1e-16_ohm_m2": 9.22}, "ground_state": {"method": "r²SCAN", "program": "dft", "energy_above_hull_meV_per_atom": 146, "magnetic_order": "none"}, "notes_on_the_results": {"notes": ["The plasma frequency is 6.43 eV in the ab plane and 6.70 along c, with a root mean square of 6.52. On their own k-mesh, these sums have 0.46 states per eV and atom at the Fermi level.", "The resistivity times λ is 9.22 × 10⁻¹⁶ Ω m² in the ab plane and 7.90 along c, with a harmonic mean of 8.73."]}, "run_times": {"this_property": ["r²SCAN single point with band energies, 3 runs (3 atoms, 972 k-points): from 9 s (bands at 161 k-points) to 10 s (bands at 320 k-points) on 4 vCPUs (Intel Xeon), summing to 29 s.", "BoltzTraP2, band interpolation and Boltzmann transport, 2 runs (3 atoms): 11 s (5 bands, 161 irreducible k-points) and 11 s (6 bands, 380 irreducible k-points) on 4 vCPUs (AMD EPYC).", "Together these used 3.4 vCPU-minutes."]}}